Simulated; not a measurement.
{"formula": "YFe4Al8", "space_group": "I4/mmm", "property": "Bader charges", "method": {"name": "r²SCAN, with Bader's analysis of the density", "program": "our DFT code", "known_error": "In our tests on over 100 crystals, our DFT code's and VASP's mean charges of an element differed by 0.01 e in the median, and by about 0.3 e at most, in perchlorates, where our DFT code's match a calculation with all the electrons."}, "notes": ["Sites are numbered by element in the order of the structure's list, and are given only where an element's atoms differ by 0.05 e or more.", "A Bader charge is not an oxidation state: in a salt it's usually smaller, and in an alloy it also counts how the atoms share the space.", "Our own script averages the atoms' charges, and gives any maximum of the density on a bond between two like atoms of a non-metal or metalloid to those atoms.", "Electrons between the atoms, as in an electride, count as an atom's unless the density has a maximum there.", "The remaining notes are on the crystal's structure and ground state.", "r²SCAN can give a metal moments that are too large, or that the real one lacks, and can choose the wrong order."], "values": {"mean_charges_e": {"Y": 1.55, "Fe": -1.93, "Al": 0.77}, "charges_of_unlike_sites_e": {"Al1": 0.62, "Al2": 0.92}, "mean_basin_volumes_Å3": {"Y": 14.9, "Fe": 20.2, "Al": 11.8}}, "structure": {"cell": {"a": 8.719, "c": 4.997}, "sites": [["Y", "2a", 0, 0, 0], ["Fe", "8f", 0.25, 0.25, 0.25], ["Al", "8i", 0.3416, 0, 0], ["Al", "8j", 0.2775, 0.5, 0]], "relaxed_in": "r²SCAN", "starting_structure": "a calculated one from the Materials Project"}, "ground_state": {"method": "r²SCAN", "program": "our DFT code", "energy_above_hull_meV_per_atom": 0, "magnetic_order": "ferromagnetic"}, "run_times": {"this_property": ["Our DFT code, r²SCAN single point with Bader charges (13 atoms, 500 k-points, spin-polarised): 31 s on 16 vCPUs (Intel Xeon)."]}}